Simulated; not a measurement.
{"formula": "Na2Zn3(SeO3)4", "space_group": "C2/c", "property": "refractive index and optical absorption", "method": {"name": "r²SCAN by independent particles, moved to HSE06's gap, without excitons, local fields, phonons or spin–orbit coupling", "program": "dft", "known_error": "In our tests on 54 crystals with direct gaps over 1.2 eV, it missed the refractive index measured below the gap by 3% on average, while Abbe numbers were about a quarter too high, and absorption near the edge was often only half the measured."}, "notes": ["Coordinates of k are in the reciprocal axes of the conventional cell.", "The remaining notes are on the crystal's structure and ground state.", "The gap in r²SCAN is typically 20 to 30% too narrow, by our tests."], "values": {"refractive_index_at_long_wavelengths": 1.79, "electronic_permittivity": 3.21, "refractive_index_at_589_nm": 1.82, "refractive_index_at_589_nm_by_polarisation": {"nearly perpendicular to the bc plane": 1.76, "at 6° from c": 1.84, "along b": 1.86}, "birefringence_at_long_wavelengths": 0.09, "birefringence_at_589_nm": 0.096, "abbe_number": 37, "onset_of_direct_absorption_at_1_per_μm_eV": 5.26, "onset_above_band_gap_eV": 0.15, "onset_of_direct_absorption_at_10_per_μm_eV": 5.32, "direct_absorption_at_589_nm_per_μm": 0, "efficiency_of_an_ideal_solar_cell_0.5_μm_thick_by_direct_absorption_percent": 0.0}, "structure": {"cell": {"a": 12.209, "b": 6.704, "c": 14.573, "beta": 90.2}, "sites": [["Na", "8f", 0.1266, 0.1345, 0.465], ["Zn", "4e", 0, 0.2315, 0.25], ["Zn", "8f", 0.0075, 0.3122, 0.868], ["Se", "8f", 0.1403, 0.33, 0.0682], ["Se", "8f", 0.1813, 0.1014, 0.7313], ["O", "8f", 0.0301, 0.4009, 0.14], ["O", "8f", 0.0679, 0.2107, 0.9845], ["O", "8f", 0.0982, 0.0879, 0.6368], ["O", "8f", 0.1274, 0.3088, 0.7808], ["O", "8f", 0.1283, 0.0892, 0.2964], ["O", "8f", 0.1752, 0.4515, 0.524]], "relaxed_in": "r²SCAN", "starting_structure": "a measured one from the Crystallography Open Database"}, "ground_state": {"method": "r²SCAN", "program": "dft", "energy_above_hull_meV_per_atom": 0, "magnetic_order": "none"}, "notes_on_the_results": {"notes": ["Every transition is moved up by 1.04 eV, which makes the least direct gap 5.25 eV, as in HSE06. The band gap in HSE06 is 5.12 eV, and without phonons nothing is absorbed between the two.", "The transition across r²SCAN's least direct gap, at a point near k = (0.88, 0, −0.3), is forbidden or nearly so: its Kane energy 2|p|²/m is under 0.01 eV. The first transition at that point whose mean Kane energy is 1 eV or more lies 1.08 eV higher. But absorption is strong just above that gap, so the transition across the least direct gap doesn't describe the edge.", "Some polarisation reaches 1 per μm at 5.25 eV, and at 5.38 eV all of them do, a spread of 0.13 eV. The first polarisation lies at 20° from a and the last along b, 90° apart.", "Up to 12 eV, the mean ε₂, smoothed by 0.1 eV, has peaks of 0.84 at 5.4 eV and 3.5 at 7.4 eV.", "The onsets share the error of HSE06's gap. In our tests on crystals other than halides to which it gave 4 to 6 eV, HSE06 missed 14 measured band gaps by 0.4 eV on average, nearly always too narrow, and 28 edges of absorption by as much, either way."]}, "run_times": {"this_property": ["HSE06 single point with band energies (42 atoms, 9 k-points, bands at 8 k-points): 1.9 min on 16 vCPUs (Intel Xeon).", "r²SCAN single point with independent-particle optics, 2 runs (42 atoms, 30 k-points): 34 s (1 k-point for the optics, 73 empty bands) and 14 min (127 empty bands, k·p interpolation between the k-points) on 16 vCPUs (Intel Xeon).", "Together these used 4.5 vCPU-hours."]}}